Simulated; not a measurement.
{"formula": "Mg2Pd2In3", "space_group": "C2/m", "property": "relaxed structure and formation energy", "method": {"name": "r²SCAN", "program": "dft", "known_error": "On alloys and other crystals with few anions or none in our tests, it missed measured formation enthalpies by 0.05 eV per atom and volumes by 1.5% on average. Its competing phases and elements may have used any of our builds. Put on one zero, their energies agreed within 0.13 meV per atom in nine of ten, but about one magnetic run in fifty ended in another state."}, "notes": ["A learned potential took the relaxation's first steps, and DFT finished it. No distortion of lower symmetry was looked for, except any that an order of spins or orbitals brings, so the crystal may be unstable against one.", "The hull is built from a list of measured and predicted phases of these elements, in the same method. Most of those were relaxed by a learned potential and then loosely by DFT, which in a few left the potential's cell as it was.", "In our tests the cohesive energies of 22 transition metals missed by 0.4 eV per atom on average, and a compound carries its elements' errors in proportion.", "The states at the Fermi level are averaged over about 0.1 eV.", "A label such as In1 counts that element's sites, in the structure's order.", "The formation energy is relative to hcp Mg, fcc Pd (ferromagnetic in r²SCAN, unlike the real metal; the moments lower that metal by about 10 meV per Pd atom) and tetragonal In.", "Our list of phases has no other structure of this formula, so none was compared."], "values": {"formation_energy_eV_per_atom": -0.469, "energy_above_hull_meV_per_atom": 16, "cohesive_energy_eV_per_atom": 3.16, "band_gap_eV": 0.0, "states_at_fermi_level_per_eV_per_atom": 0.26, "unenhanced_sommerfeld_coefficient_mJ_per_K2_per_mol_of_atoms": 0.62, "density_g_per_cm3": 7.08, "volume_Å3_per_atom": 20.29, "magnetic_order": "none", "dimensions_of_bonding": 3, "is_polar": false, "nearest_neighbours_Å": {"Pd–In": 2.68, "Mg–Pd": 2.8}, "neighbours": {"Mg": "4 Pd (1 at 2.80, 1 at 2.84 and 2 at 2.97 Å), 8 In at 3.12 to 3.60 Å and 2 Mg at 3.43 Å", "Pd": "5 In (2 at 2.68, 1 at 2.74 and 2 at 2.87 Å), 4 Mg (1 at 2.80, 1 at 2.84 and 2 at 2.97 Å) and 1 Pd at 3.11 Å", "In1": "4 Pd at 2.68 Å, 2 In at 3.07 Å and 6 Mg (2 at 3.12 and 4 at 3.21 Å)", "In2": "3 Pd (1 at 2.74 and 2 at 2.87 Å), 4 In (1 at 2.87, 2 at 3.04 and 1 at 3.07 Å) and 5 Mg (1 at 3.19, 2 at 3.29 and 2 at 3.60 Å)"}, "lowest_mixture_of_other_formulas": [{"formula": "Mg5Pd2In4", "space_group": "Pbam", "share_of_atoms": 0.455, "formation_energy_eV_per_atom": -0.38, "structure_is_from": "Alexandria"}, {"formula": "MgPd2In2", "space_group": "P-3m1", "share_of_atoms": 0.395, "formation_energy_eV_per_atom": -0.617, "structure_is_from": "Alexandria"}, {"formula": "Pd3In7", "space_group": "Im-3m", "share_of_atoms": 0.15, "formation_energy_eV_per_atom": -0.458, "structure_is_from": "the Materials Project"}], "energy_above_that_mixture_meV_per_atom": 16}, "structure": {"cell": {"a": 9.708, "b": 4.361, "c": 7.109, "beta": 109.34}, "sites": [["Mg", "4i", 0.3399, 0, 0.1868], ["Pd", "4i", 0.3658, 0, 0.8056], ["In", "2a", 0, 0, 0], ["In", "4i", 0.1343, 0, 0.4568]], "relaxed_in": "r²SCAN", "before_relaxation": {"source": "a calculated one from the Alexandria database", "space_group": "C2/m", "cell": {"a": 9.85, "b": 4.381, "c": 7.136, "beta": 108.7}, "sites": [["Mg", "4i", 0.3382, 0, 0.1847], ["Pd", "4i", 0.3646, 0, 0.8053], ["In", "2a", 0, 0, 0], ["In", "4i", 0.134, 0, 0.4586]]}}, "notes_on_the_results": {"notes": ["The relaxed crystal is itself among the listed phases, one from Alexandria.", "No moments survive from a start with parallel spins."]}, "run_times": {"relaxation_and_ground_state": ["The learned potential PET-MAD, first guess at the structure, which DFT may not use (7 atoms): 15 s on 4 vCPUs (AMD EPYC).", "r²SCAN single point, 3 runs (7 atoms): from 8 s (240 k-points, light settings) to 14 s (240 k-points, spin-polarised, light settings) on 4 vCPUs (AMD EPYC), summing to 33 s.", "r²SCAN single point (7 atoms, 756 k-points): 12 s on 16 vCPUs (AMD EPYC).", "r²SCAN relaxation (7 atoms, 288 k-points, 6 steps): 11 s on 16 vCPUs (AMD EPYC).", "r²SCAN single point with band energies (7 atoms, 384 k-points, bands at 418 k-points): 12 s on 16 vCPUs (AMD EPYC).", "Together these used 13 vCPU-minutes."]}}